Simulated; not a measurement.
{"formula": "Y3RhGe3", "space_group": "C2/m", "property": "plasma frequency and Fermi velocity", "method": {"name": "r²SCAN", "program": "The DFT code and BoltzTraP2 26.3.1", "known_error": "In our tests on 28 metals, its plasma frequencies missed the measured ones by 13% in the median and were mostly too high, most of all in the magnets Fe and FeSn, at 1.7 and 2.6 times the measured."}, "notes": ["BoltzTraP2 interpolated the bands from 614 irreducible k-points. The sums over the Fermi surface are at 300 K, without spin–orbit coupling. The plasma frequency is Drude's, unscreened. All electrons are taken to have one mean free path λ, which isn't calculated. Correlations that make electrons heavier are left out."], "values": {"plasma_frequency_eV": 2.27, "rms_fermi_velocity_1e5_m_per_s": 3.03, "resistivity_times_mean_free_path_1e-16_ohm_m2": 31.0, "lowest_plasma_frequency_eV": 2.1, "highest_plasma_frequency_eV": 2.54, "resistivity_times_mean_free_path_along_best_axis_1e-16_ohm_m2": 25.3, "resistivity_times_mean_free_path_along_worst_axis_1e-16_ohm_m2": 36.3}, "structure": {"cell": {"a": 10.745, "b": 4.258, "c": 13.832, "beta": 110.21}, "sites": [["Y", "4i", 0.0277, 0, 0.3801], ["Y", "4i", 0.0989, 0, 0.9208], ["Y", "4i", 0.2401, 0, 0.2291], ["Rh", "4i", 0.2563, 0, 0.5862], ["Ge", "4i", 0.3673, 0, 0.4516], ["Ge", "4i", 0.3739, 0, 0.9232], ["Ge", "4i", 0.4606, 0, 0.7618]], "relaxed_in": "r²SCAN", "starting_structure": "a calculated one from the Alexandria database"}, "ground_state": {"method": "r²SCAN", "program": "dft", "energy_above_hull_meV_per_atom": 2, "magnetic_order": "none"}, "notes_on_the_results": {"notes": ["The plasma frequency is 2.54 eV at 4° from [10−1], 2.16 along b and 2.10 at 20° from [101], with a root mean square of 2.27. On their own k-mesh, these sums have 0.46 states per eV and atom at the Fermi level.", "The resistivity times λ is 25.3 × 10⁻¹⁶ Ω m² at 5° from [10−1], 33.5 along b and 36.3 at 20° from [101], with a harmonic mean of 31.0."]}, "run_times": {"this_property": ["r²SCAN single point with band energies, 5 runs (14 atoms, 144 k-points): from 10 s (bands at 82 k-points) to 46 s (bands at 614 k-points) on 16 vCPUs (AMD EPYC), summing to 2.6 min.", "BoltzTraP2, band interpolation and Boltzmann transport, 3 runs (14 atoms, 8 bands): from 3 s (82 irreducible k-points) to 3 s (614 irreducible k-points) on 4 vCPUs (AMD EPYC), summing to 9 s.", "Together these used 42 vCPU-minutes."]}}